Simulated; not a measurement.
{"formula": "Re2Al", "space_group": "I4/mmm", "property": "relaxed structure and ground state", "method": {"name": "BEEF-vdW", "program": "VASP 6.6.1", "in_general": "The crystal is relaxed with density functional theory in VASP, a plane-wave PAW code, using BEEF-vdW, a nonlocal van der Waals functional that was trained on molecules, solids and surfaces, with spin. DFT starts from a learned potential's guess (PET-MAD or PET-OMat) where that lies near the starting structure, and from the starting structure too where the guess goes far. A few collinear magnetic orders are tried wherever a moment survives, and the relaxation keeps the starting symmetry unless such an order lowers it. All this is at 0 K, for perfectly ordered crystals, without zero-point energy, spin–orbit coupling or a Hubbard U. VASP gives the energies, forces and stresses, and our own optimiser moves the atoms and the cell, with the stress corrected for the finite cutoff."}, "values": {"volume_Å3_per_atom": 14.47, "density_g_per_cm3": 15.28, "formation_energy_eV_per_atom": -0.254, "band_gap_eV": 0.0, "magnetic_order": "none"}, "structure": {"cell": {"a": 3.001, "c": 9.641}, "sites": [["Re", "4e", 0, 0, 0.3311], ["Al", "2a", 0, 0, 0]], "relaxed_in": "BEEF-vdW", "starting_structure": "a calculated one from the Materials Project", "before_relaxation": {"space_group": "I4/mmm", "cell": {"a": 2.994, "c": 9.54}, "sites": [["Re", "4e", 0, 0, 0.331], ["Al", "2a", 0, 0, 0]]}}, "notes_on_the_results": {"notes": ["Relaxed Re₂Al: space group I4/mmm, 3 atoms in the primitive cell, 14.47 Å³ per atom, 15.28 g/cm³", "Neighbours: Re has 9 Re (4 at 2.64, 4 at 3.00 and 1 at 3.26 Å) and 4 Al at 2.67 Å [1 more Al at 3.19 Å]. Al has 8 Re at 2.67 Å and 4 Al at 3.00 Å.", "Formation energy: −0.254 eV per atom, from hcp Re (space group P6_3/mmc) and fcc Al (space group Fm-3m).", "Magnetism: no moments. No lower state came from starting with parallel spins.", "Band gap (BEEF-vdW): none, so it is a metal. The density of states at the Fermi level, averaged over about 0.1 eV, is 0.48 per eV per atom."]}, "run_times": {"this_calculation": ["VASP, BEEF-vdW single point, 3 runs (3 atoms, light settings): from 18 s (512 k-points) to 33 s (100 k-points, spin-polarised) on 16 vCPUs (AMD EPYC), summing to 78 s.", "The learned potential PET-OMat, finite-difference Hessian to precondition DFT's relaxation, 2 runs (3 atoms): 7 s each on 4 vCPUs (Intel Xeon).", "VASP, BEEF-vdW relaxation, 2 runs (3 atoms, 4 steps): 84 s (400 k-points) and 2.0 min (2,700 k-points) on 16 vCPUs (AMD EPYC).", "VASP, BEEF-vdW single point with band energies (3 atoms, 972 k-points, bands at 256 k-points): 45 s on 16 vCPUs (AMD EPYC).", "Together these used 88 vCPU-minutes."]}}